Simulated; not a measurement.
{"formula": "ScTaFe2", "space_group": "Fm-3m", "property": "plasma frequency and Fermi velocity", "method": {"name": "r²SCAN", "program": "The DFT code and BoltzTraP2 26.3.1", "known_error": "In our tests on 28 metals, its plasma frequencies missed the measured ones by 13% in the median and were mostly too high, most of all in the magnets Fe and FeSn, at 1.7 and 2.6 times the measured."}, "notes": ["BoltzTraP2 interpolated the bands from 432 irreducible k-points. The sums over the Fermi surface are at 300 K, without spin–orbit coupling, averaged over magnetic domains. The plasma frequency is Drude's, unscreened. All electrons are taken to have one mean free path λ, which isn't calculated. Correlations that make electrons heavier are left out.", "These are the figures of the magnetic order that is given, and can change much with that order.", "The remaining notes are on the crystal's structure and ground state.", "r²SCAN puts the magnetic metals Cr, Fe and Co too low in energy beside many of their compounds, so one that has been made can seem unstable, most of all where that element is among its competing phases.", "r²SCAN can give a metal moments that are too large, or that the real one lacks, and can choose the wrong order."], "caution": "The crystal's structure or ground state is in some doubt; see the notes after the results.", "values": {"plasma_frequency_eV": 3.47, "rms_fermi_velocity_1e5_m_per_s": 4.26, "resistivity_times_mean_free_path_1e-16_ohm_m2": 18.7}, "structure": {"cell": {"a": 6.134}, "sites": [["Sc", "4a", 0, 0, 0], ["Ta", "4b", 0.5, 0.5, 0.5], ["Fe", "8c", 0.25, 0.25, 0.25]], "relaxed_in": "r²SCAN", "starting_structure": "a calculated one from the Materials Project"}, "ground_state": {"method": "r²SCAN", "program": "dft", "energy_above_hull_meV_per_atom": 133, "magnetic_order": "antiferromagnetic"}, "notes_on_the_results": {"notes": ["On their own k-mesh, these sums have 0.37 states per eV and atom at the Fermi level.", "The remaining notes are on the crystal's structure and ground state.", "Another structure of this formula, one from Alexandria in space group P4/mmm, lies 30 meV per atom below the crystal.", "In its magnetic order, a distortion strains the crystal by up to 0.6%, which is averaged out in the structure that is given."]}, "run_times": {"this_property": ["r²SCAN single point with band energies, 5 runs (8 atoms, 768 k-points, spin-polarised): from 18 s (bands at 75 k-points) to 28 s (bands at 320 k-points) on 16 vCPUs (AMD EPYC), summing to 1.9 min.", "BoltzTraP2, band interpolation and Boltzmann transport, 3 runs (8 atoms): from 5 s (18 bands, 432 irreducible k-points) to 6 s (18 bands, 168 irreducible k-points) on 4 vCPUs (AMD EPYC), summing to 17 s.", "Together these used 32 vCPU-minutes."]}}